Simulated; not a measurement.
{"material": "amorphous In₅₀Al₂₇Sn₂₃ oxide", "nominal_atomic_percent": {"Al": 10.33, "In": 19.12, "O": 61.76, "Sn": 8.8}, "how_its_cells_were_made": "The learned potential PET-MAD-S 1.6 cooled 6 melts of about 102 atoms (starting temperature 3600 to 4100 K) at 79 to 91 K/ps, with its pressure corrected to DFT's, to 45% of their starting temperature, and then to 300 K in a few ps. VASP, in r²SCAN+rVV10 without spin, then relaxed each glass's atoms and volume at 0 K. Springs kept the hot anions from pairing. So fast a quench leaves more disorder than a real glass has, and the composition may really crystallise or unmix.", "cell": "Number 6 of 6. One cell's values scatter about the glass's.", "atoms_in_the_cell": {"Al": 10, "In": 20, "O": 63, "Sn": 9}, "structure": {"method": "A learned potential's quench, last relaxed in r²SCAN+rVV10 by our DFT code.", "cubic_cell_side_angstrom": 10.808, "positions_angstrom": {"Al": [[6.15, 5.6, 3.69], [4.19, 4.68, 1.01], [1.31, 10.79, 4.01], [3.43, 10.63, 8.84], [4.39, 1.77, 0.29], [7.28, 8.0, 7.64], [6.76, 3.39, 2.35], [1.71, 8.04, 5.48], [7.15, 7.25, 1.17], [2.4, 2.55, 2.6]], "In": [[1.24, 6.5, 0.43], [9.27, 2.54, 8.1], [1.46, 4.59, 4.52], [6.84, 8.37, 4.31], [9.86, 8.75, 2.83], [6.97, 0.03, 7.72], [4.61, 6.58, 6.1], [10.17, 1.9, 1.99], [7.3, 5.1, 7.35], [4.34, 3.62, 8.46], [1.24, 10.03, 0.81], [9.81, 6.88, 5.69], [9.49, 10.74, 5.45], [4.14, 9.85, 6.16], [9.35, 5.49, 2.72], [0.43, 10.01, 8.37], [4.76, 2.58, 5.2], [4.07, 10.31, 3.17], [7.26, 0.58, 2.88], [8.21, 3.01, 5.04]], "O": [[6.61, 6.29, 5.35], [4.71, 8.37, 4.43], [3.53, 8.66, 1.82], [0.79, 3.17, 2.9], [10.23, 2.97, 10.1], [2.03, 6.73, 4.25], [6.48, 10.72, 10.6], [10.3, 5.18, 4.52], [8.22, 1.08, 9.18], [0.43, 1.56, 8.2], [5.78, 7.57, 0.11], [4.65, 5.1, 10.16], [8.78, 7.25, 3.77], [2.19, 3.96, 9.25], [3.41, 3.05, 1.16], [1.1, 1.4, 0.84], [8.24, 3.31, 1.21], [2.35, 10.76, 7.29], [5.81, 3.77, 6.78], [5.51, 2.5, 9.86], [2.51, 0.88, 3.11], [3.02, 5.87, 1.57], [3.92, 0.21, 0.94], [3.22, 1.52, 9.61], [9.63, 9.79, 7.24], [8.28, 9.88, 3.99], [6.3, 7.05, 2.69], [8.27, 8.63, 1.23], [10.3, 9.96, 10.27], [8.96, 3.99, 6.64], [3.59, 5.53, 7.63], [8.22, 5.95, 0.83], [0.63, 8.14, 1.52], [9.03, 1.64, 3.75], [8.17, 1.32, 6.48], [3.08, 3.28, 4.1], [0.02, 8.68, 4.94], [2.39, 9.54, 4.57], [0.13, 10.57, 2.71], [7.64, 4.54, 3.53], [10.7, 5.11, 1.21], [5.91, 6.86, 8.01], [4.27, 9.03, 9.49], [3.57, 2.43, 6.88], [1.96, 10.01, 9.7], [0.87, 6.87, 6.71], [1.21, 3.91, 6.57], [4.85, 0.49, 4.86], [8.56, 0.74, 1.11], [0.59, 0.99, 5.27], [5.98, 9.83, 2.43], [4.44, 5.61, 4.21], [10.75, 5.8, 9.39], [6.46, 2.42, 3.93], [5.56, 4.63, 2.11], [3.19, 8.06, 6.63], [2.36, 6.87, 9.53], [8.52, 6.82, 7.29], [4.93, 0.09, 7.82], [7.96, 4.03, 9.22], [6.71, 9.1, 6.37], [6.0, 1.98, 1.47], [7.59, 9.1, 8.92]], "Sn": [[8.38, 9.97, 10.54], [5.1, 9.44, 0.52], [1.54, 5.53, 8.07], [3.63, 7.11, 3.09], [4.38, 6.96, 9.38], [7.29, 2.05, 10.67], [9.38, 4.78, 10.48], [1.34, 2.32, 9.93], [1.72, 1.89, 6.67]]}}, "density": {"method": "The volume that VASP's r²SCAN+rVV10 gave after the learned potential's quench.", "known_error": "It was 4% from the measured density (root mean square) in 45 oxide glasses and dense films.", "g_per_cm3": 6.11}, "thermal_conductivity": {"method": "Calculated by the harmonic theory of Allen and Feldman, in r²SCAN+rVV10 without spin, by our plane-wave PAW DFT code. That relaxed the cell's atoms again at its volume, to 0.003 eV/Å, and found its force constants by perturbation theory, at 500 eV and Γ. They were interpolated to 4×4×4 wavevectors, with the long-ranged forces of the Born charges. A mode's diffusivity sums its couplings to the others by the heat flux, and we gave that sum's delta function a Gaussian's standard deviation of 1.1 meV, which is four spacings of the lower half of the modes. The modes have Bose–Einstein statistics, and the structure is frozen at every temperature. Anharmonicity, the long free paths of sound waves, any electrons' heat and a film's interfaces are left out.", "known_error": "It usually reads low, and it failed its check on films. For about 55 bulk oxide glasses at room temperature, it gave a median 0.8 of the measured value, and 0.65 to 1.1 for eight in ten. About a quarter of those were measured as diffusivities, which we multiplied by our own heat capacities. For 19 oxide and nitride films the median was 0.8 too, but that range was 0.5 to 1.6, and it predicted the changes between one laboratory's films no better than assuming none. In–Zn and In–Ga–Zn oxides read 0.45 to 0.75, and no oxide of Hf or Zr could be checked. Other temperatures are nearly unchecked, and the cold values can be much lower still, as Si₃N₄'s was at 100 K.", "at_300_k_w_per_m_k": 0.792, "along_x_y_and_z_at_300_k_w_per_m_k": [0.773, 0.791, 0.811], "by_temperature_w_per_m_k": {"100 K": 0.41, "150 K": 0.556, "200 K": 0.663, "250 K": 0.738, "300 K": 0.792, "400 K": 0.858, "500 K": 0.894, "600 K": 0.916}}, "dielectric_response": {"method": "Perturbation theory in r²SCAN+rVV10 by our DFT code, on a shifted 2×2×2 mesh, with the ions' part from the harmonic modes at Γ. One soft mode can dominate that part in a cell.", "known_error": "These weren't themselves checked against measurements. In 356 oxide cells both constants were a median 2% above those of a method in VASP, whose static constant erred by about 25% against measured oxides. That one was 1.6 to 1.8 times too high for five of nine films with much La or Zr, and only 0.4 to 0.6 of the four highest measured constants, those of Nb₂O₅, SrTa₂O₆, LaLuO₃ and a bismuth borate.", "electronic_dielectric_constant": 4.08, "static_dielectric_constant": 16.1, "mean_born_charges_e": {"Al": 2.87, "In": 3.28, "O": -2.07, "Sn": 3.99}}, "run_times": ["r²SCAN+rVV10 relaxation, perturbation theory with a field and Allen–Feldman sums in our DFT code (102 atoms): 660 s on 16 vCPUs (AMD EPYC)."]}